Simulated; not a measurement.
{"formula": "CaSeO4", "space_group": "I4_1/a", "property": "point defect", "of": {"defect": "Y on Ca's site"}, "method": {"name": "r²SCAN supercell at one k-point, searched from several starting structures in PBEsol, corrected for its size, and set against HSE06's band edges", "program": "VASP 6.6.1, with our DFT code for the band edges and the permittivity, and pydefect 0.10.1 for the correction"}, "notes": ["Charges from +1 to −1 were calculated, in a supercell of 60 atoms whose images lie 9.9 Å apart. There, at one mean-value k-point, away from Γ, VASP relaxed eleven defect structures with PBEsol, and then, with r²SCAN, the best at each charge that the defect held. A relaxation stops, often at its first step in the second functional, once it is predicted to gain under 4 meV more in the first or 8 meV in the second, and that gain is counted. One that runs out of steps may have up to 50 meV left. The size correction (after Kumagai and Oba) uses a static permittivity of 8.7 to 10.1 by axis.", "This Y has its usual valence at a charge of +1, so at −1 the last electrons may be trapped on the host's atoms beside it. Only the nearest neighbours are listed, so longer bonds may be left out. HSE06 often makes so wide a gap too narrow, by a few tenths of an eV or, in the widest, by over 2 eV, so levels may lie further from one edge or both than is given, and one just inside the true gap may be missed. The edges' error also passes into the formation energies of charged states, and of those with a shallow or localised carrier.", "The remaining notes are on the crystal's structure and ground state.", "The gap in r²SCAN is typically 20 to 30% too narrow, by our tests."], "caution": "Some of these results are doubtful; see the notes after them.", "structure": {"origin_choice": 2, "cell": {"a": 5.055, "c": 11.631}, "sites": [["Ca", "4a", 0, 0.25, 0.125], ["Se", "4b", 0, 0.25, 0.625], ["O", "16f", 0.1319, 0.009, 0.7014]], "relaxed_in": "r²SCAN", "starting_structure": "a calculated one from the Materials Project"}, "values": {"host_band_gap_eV": 5.78, "stable_charges": [1], "further_charges_may_be_stable": true, "transition_levels": [], "formation_energy_with_fermi_level_at_valence_band_top_eV": {"+1": -2.58}, "formation_energy_with_fermi_level_in_mid_gap_eV": 0.31, "growth_for_these_energies": {"chemical_potentials_from_elements_at_0_K_eV": {"Y": -8.63, "Ca": -6.43}, "in_equilibrium_with": ["solid CaSeO₃ from the Materials Project", "solid Y₂O₃ from the Materials Project", "solid Y₂(SeO₃)₃ (structure by analogy)"]}}, "ground_state": {"method": "r²SCAN", "program": "our DFT code", "energy_above_hull_meV_per_atom": 0, "magnetic_order": "none"}, "notes_on_the_results": {"notes": ["Aligned by the mean electrostatic potential, HSE06's valence-band top lies 0.84 eV below r²SCAN's, and its conduction-band bottom 0.50 eV above r²SCAN's, whose gap is 4.44 eV with the supercell's settings. Unless it is said below, a deep level stays put while those edges move, so its depth changes by that edge's shift.", "At a charge of +1, it has 8 O at 2.37 to 2.43 Å, where Ca had 8 O at 2.44 to 2.50 Å. At a charge of −1, it has 8 O at 1.96 to 2.53 Å, where Ca had 8 O at 2.44 to 2.50 Å, and one O atom has moved 0.7 Å off its site.", "By these energies the crystal can't form from O₂ at 1000 K and 1 bar (−1.10 eV for O), so the growth that needs the least of that gas is taken, whether or not it is the best.", "The following capture's numbers are only for information, and aren't settled, since the energy of one of its two charges isn't. At a charge of −1 the defect can capture a hole from the valence-band top, which frees 4.00 eV. The atoms then move, by 2.6 amu^½ Å in mass-weighted distance, and give 1.29 eV to phonons, so the emission peaks at 2.71 eV. Of that relaxation, 0.36 eV is the correction for the cell's size, mostly for the ions' polarisation beyond it. The motion and its forces are only those within the cell. By the forces that set off that motion, the phonons' mean energy is 66 meV, and so the Huang–Rhys factor is 20. That makes the band 0.68 eV wide at half its height in the cold, and 0.74 eV at 300 K. The two states' parabolas cross 1.4 eV up, which is the classical barrier to capture without light. Any error in HSE06's gap passes into these energies. This capture is at the level (0/−1), 4.00 eV above the valence-band top and 1.78 eV below the conduction-band bottom. That isn't among the levels above, since the state at a charge of 0 misses being stable by 0.18 eV where it comes nearest. In that state, with one unpaired electron and 80% of the atoms' spin on two O and one Se, it has 8 O at 2.13 to 2.48 Å, where Ca had 8 O at 2.44 to 2.50 Å.", "At a charge of −1, but for the move of the conduction-band bottom to HSE06's, electrons are bound hardly more deeply than in the perfect crystal, if at all, and may lie on the host. So that charge isn't counted. Whether a charge more negative than +1 is stable isn't known, since that turns on an energy that this method can't give.", "These numbers aren't settled, and are only for information. With the Fermi level at the valence-band top, the formation energy came out at 1.78 eV at a charge of 0 and 5.77 eV at −1. Counted from the valence-band top, the runs put the level (+1/−1) at 4.18 eV.", "With the Fermi level less than 2.58 eV above the valence-band top its energy is below zero, so it would form until it had pushed the Fermi level back.", "Another form of this crystal is 1 meV per atom lower, so this one may be unstable to a distortion that this supercell can't hold."], "on_the_method": {"known_error": "Twenty donors' levels were 0.15 eV from measured ones on average, but the seven deeper than 0.1 eV were 0.4 off and the worst 1.4; formation energies were 0.5 eV off for Schottky and Frenkel pairs, nearly all in halides, and a like calculation of neutral oxygen vacancies was 0.8 eV off."}}, "run_times": {"this_property": ["Our DFT code, r²SCAN single point (12 atoms, 75 k-points): 6 s on 4 vCPUs (AMD EPYC).", "Our DFT code, HSE06 single point with band energies (12 atoms, 32 k-points, bands at 1 k-point): 21 s on 16 vCPUs (AMD EPYC).", "Our DFT code, r²SCAN single point with band energies (12 atoms, 128 k-points, bands at 4 k-points): 9 s on 4 vCPUs (AMD EPYC).", "Our DFT code, r²SCAN DFPT Γ-point phonons, permittivity and Born charges with their ground state (12 atoms, 75 k-points, further k-points of its own for the field's response): 24 s on 16 vCPUs (Intel Xeon).", "pydefect, finite-size charge corrections, 11 runs: 2 to 3 s each on 4 vCPUs, summing to 23 s.", "Its runs, timed or not, include those on the perfect crystal, and any on an element, but not those behind its hull of competing phases."]}}